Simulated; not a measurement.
{"formula": "Sn2P2S6", "space_group": "Pc", "property": "surface energy and band edges", "of": {"face": "(0 1 1)", "terminations": ["half a plane of Sn, with S at 1.25 Å beneath it as cut", "half a plane of Sn, with S at 0.56 Å beneath it as cut"]}, "method": {"name": "r²SCAN on a slab, with HSE06 for the band edges that are marked so", "program": "dft", "known_error": "In our tests on ten faces, ionisation energies were on average 0.4 eV off in HSE06 and 0.8 in r²SCAN, and up to 1.1 and 1.7 too low (MgO), and seven faces' affinities 0.3 and 0.4 eV off on average, and up to 0.9 and 1.2; the surface energy is untested."}, "notes": ["Layers, chains or molecules can stay where the learned potential left them, with forces under the limit, so the outer atoms' moves are unsure.", "The cut leaves half of one plane on each side, and a face that ends in a whole plane can have very different values.", "The cut breaks 2.4 Sn–S (2.68 to 2.99 Å) bonds per nm², besides 3.0 Sn–S (3.20 to 3.29 Å) contacts, for the two new faces together.", "The slab's two sides differ, so its energy and stress are their means, and any pair of numbers is in the order of the terminations.", "The slab is bare and stoichiometric. A learned potential (PET-OMat) chose its cut and starting positions, from which r²SCAN relaxed it, with its middle held. A reconstruction may have been missed.", "The values leave out spin–orbit coupling.", "The remaining notes are on the crystal's structure and ground state.", "The gap in r²SCAN is typically 20 to 30% too narrow, by our tests."], "caution": "Some of these results are doubtful; see the notes after them.", "values": {"mean_surface_energy_J_per_m2": 0.12, "ionisation_energy_eV": [5.52, 6.04], "electron_affinity_eV": [3.14, 3.66], "ionisation_energy_hse06_eV": [5.75, 6.32], "electron_affinity_hse06_eV": [2.93, 3.5], "mean_tensile_surface_stress_averaged_over_directions_N_per_m": 0.1, "outer_atoms_move_out_from_slab_middle_A": [{"Sn": -0.28}, {"Sn": -1.04}]}, "structure": {"cell": {"a": 6.601, "b": 7.577, "c": 11.885, "beta": 123.88}, "sites": [["Sn", "2a", 0, 0.1042, 0], ["Sn", "2a", 0.4599, 0.3623, 0.5175], ["P", "2a", 0.08, 0.3628, 0.6414], ["P", "2a", 0.3289, 0.1435, 0.7708], ["S", "2a", 0.101, 0.0527, 0.2494], ["S", "2a", 0.3121, 0.4507, 0.1524], ["S", "2a", 0.4889, 0.0681, 0.6723], ["S", "2a", 0.5569, 0.2309, 0.9612], ["S", "2a", 0.8575, 0.2513, 0.4562], ["S", "2a", 0.905, 0.4525, 0.726]], "relaxed_in": "r²SCAN", "starting_structure": "a measured one from the Crystallography Open Database", "slab": {"atoms": 120, "thickness_A": 18.0, "surface_cell": {"a": 12.44, "b": 13.2, "gamma": 90.1}}}, "ground_state": {"method": "r²SCAN", "program": "dft", "energy_above_hull_meV_per_atom": 0, "magnetic_order": "none"}, "notes_on_the_results": {"notes": ["Relaxing moves Sn atoms by up to 1.2 Å, so the values are of a face that has rearranged, and may no longer end as it was cut.", "The face is weakly bound and r²SCAN lacks long-range dispersion forces, so its surface energy may be too low.", "The remaining notes are on the crystal's structure and ground state.", "Its volume ends 8% larger than in the measured structure from which it began, which is beyond the usual error."]}, "run_times": {"this_property": ["The learned potential PET-OMat, first guess at the structure, which DFT may not use (20 atoms): 13 s on 4 vCPUs (AMD EPYC).", "The learned potential PET-OMat, screening and relaxations of candidate slabs, 4 runs (at most 128 atoms): from 2.3 min (1 face) to 6.8 min (13 faces) on 16 vCPUs (AMD EPYC), summing to 14 min.", "r²SCAN relaxation in a fixed cell, 4 runs (cell with vacuum): from 31 s (40 atoms, 6 k-points, 6 steps) to 3.0 min (120 atoms, 4 k-points, 8 steps) on 16 vCPUs (AMD EPYC), summing to 6.0 min.", "r²SCAN single point, 18 runs: from 11 s (40 atoms, 16 k-points) to 4.2 min (60 atoms, 45 k-points, cell with vacuum) on 16 vCPUs (AMD EPYC), summing to 25 min.", "r²SCAN single point, 5 runs: from 17 s (20 atoms, 30 k-points) to 30 s (40 atoms, 4 k-points, cell with vacuum) on 4 vCPUs (AMD EPYC), summing to 1.9 min.", "r²SCAN single point with band energies, 2 runs (cell with vacuum): 90 s (60 atoms, 12 k-points, bands at 17 k-points) and 4.1 min (120 atoms, 4 k-points, bands at 14 k-points) on 16 vCPUs (AMD EPYC).", "r²SCAN single point with band energies, 2 runs (20 atoms, bands at 1 k-point): 13 s (16 k-points) and 17 s (24 k-points) on 4 vCPUs (AMD EPYC).", "HSE06 single point with band energies (20 atoms, 24 k-points, bands at 6 k-points): 40 s on 32 vCPUs (AMD EPYC).", "HSE06 single point, 2 runs (cell with vacuum): 4.1 min (80 atoms, 1 k-point) and 5.7 min (40 atoms, 4 k-points) on 16 vCPUs (AMD EPYC).", "Together these used 17 vCPU-hours.", "These runs were for 6 cuts of its faces together."]}}